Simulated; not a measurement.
{"formula": "Ba2SiP2", "space_group": "P2_1/c", "property": "refractive index and optical absorption", "method": {"name": "r²SCAN+rVV10 by independent particles, moved to HSE06's gap, without excitons, local fields, phonons or spin–orbit coupling", "program": "dft", "known_error": "In our tests on 54 crystals with direct gaps over 1.2 eV, it missed the refractive index measured below the gap by 3% on average, while Abbe numbers were about a quarter too high, and absorption near the edge was often only half the measured."}, "notes": ["Coordinates of k are in the reciprocal axes of the conventional cell."], "caution": "The crystal's structure or ground state is in some doubt; see the notes after the results.", "values": {"refractive_index_at_long_wavelengths": 3.04, "electronic_permittivity": 9.29, "refractive_index_at_589_nm": 3.24, "refractive_index_at_589_nm_by_polarisation": {"nearly perpendicular to the bc plane": 2.38, "along b": 3.47, "at 4° from c": 3.87}, "birefringence_at_long_wavelengths": 0.379, "birefringence_at_589_nm": 1.487, "abbe_number": null, "onset_of_direct_absorption_at_1_per_μm_eV": 1.17, "onset_above_band_gap_eV": 0.37, "onset_of_direct_absorption_at_10_per_μm_eV": 1.81, "direct_absorption_at_589_nm_per_μm": 16, "efficiency_of_an_ideal_solar_cell_0.5_μm_thick_by_direct_absorption_percent": 19.2}, "structure": {"cell": {"a": 8.529, "b": 9.501, "c": 7.42, "beta": 106.34}, "sites": [["Ba", "4e", 0.0087, 0.1464, 0.265], ["Ba", "4e", 0.4846, 0.6637, 0.1008], ["Si", "4e", 0.3619, 0.0127, 0.9641], ["P", "4e", 0.2418, 0.5917, 0.6557], ["P", "4e", 0.2467, 0.0941, 0.6794]], "relaxed_in": "r²SCAN+rVV10", "starting_structure": "a guess, made by putting other elements into another crystal's structure, and relaxing or resizing it with learned potentials"}, "ground_state": {"method": "r²SCAN+rVV10", "program": "dft", "energy_above_hull_meV_per_atom": 0, "magnetic_order": "none"}, "notes_on_the_results": {"notes": ["Every transition is moved up by 0.30 eV, which makes the least direct gap 1.13 eV, as in HSE06. The band gap in HSE06 is 0.80 eV, and without phonons nothing is absorbed between the two.", "The transition across r²SCAN+rVV10's least direct gap, at a point near k = (0.1, 0, −0.28), is weak: its Kane energy 2|p|²/m is 0.42 eV, as a mean over polarisations. The first transition at that point whose mean Kane energy is 1 eV or more lies 1.11 eV higher.", "Some polarisation reaches 1 per μm at 1.13 eV, and at 1.48 eV all of them do, a spread of 0.35 eV. The first polarisation lies nearly perpendicular to the bc plane and the last along c, 85° apart.", "Up to 8 eV, the mean ε₂, smoothed, has peaks of 10 at 3.8 eV and 9.7 at 5.4 eV.", "Light of 589 nm lies above the direct gap, so the index there is the real part of a complex one, which we haven't tested and which can change fast with the wavelength. The mean index doesn't rise from 656 nm to 486, where it is 3.55 and 3.39, so it has no Abbe number.", "The mean indices, the absorption, its onsets and the efficiency are from n and k averaged over the three principal polarisations, whose permittivities are the eigenvalues of the complex tensor. The electronic permittivity is the mean of those eigenvalues in the static limit, and so needn't be the mean index squared. At 589 nm the three polarisations have indices of 2.39, 3.47 and 3.87, and coefficients 4πk/λ of 34, 10 and 4.5 per μm. The onsets that are given for single polarisations are for linear ones, which needn't be these. Where the polarisations differ much, a real film or powder can be far from their mean, depending on its grains' size and orientation.", "Sunlight (AM1.5G) offers 54.5 mA/cm² above the band gap of 0.80 eV, of which a film 500 nm thick on a mirror, with no reflection at its front, absorbs 41.0 by direct transitions. With only the radiative loss of a perfect absorber with that gap, a film's efficiency would be 19.2%.", "The onsets share the error of HSE06's gap. In our tests on 27 semiconductors to which it gave under 1 eV, HSE06 missed the measured gap by 0.2 eV on average.", "The remaining notes are on the crystal's structure and ground state.", "At its size, the gap in r²SCAN+rVV10 is typically 20 to 40% too narrow, by our tests, and can be under half the real one."]}, "run_times": {"this_property": ["HSE06 single point with band energies (20 atoms, 36 k-points, bands at 7 k-points): 34 s on 32 vCPUs (AMD EPYC).", "r²SCAN+rVV10 single point with independent-particle optics, 2 runs (20 atoms, 60 k-points): 29 s (1 k-point for the optics, 72 empty bands) and 6.6 min (142 empty bands) on 16 vCPUs (AMD EPYC).", "Together these used 2.2 vCPU-hours."]}}